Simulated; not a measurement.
{"formula": "Sr2In2O5", "space_group": "C2/m", "property": "point defect", "of": {"defect": "Li on Sr's site"}, "method": {"name": "HSE06 supercell at one k-point, with the atoms held where r²SCAN left them after a search in PBEsol, and corrected for its size", "program": "VASP 6.6.1, with our DFT code for the band gap and the permittivities, and pydefect 0.10.1 for the correction", "known_error": "Only two deep acceptors' levels were checked, which were 0.06 and 0.13 eV deeper than measured; it binds localised holes less deeply than our study in r²SCAN, by up to 2 eV in the widest gaps."}, "notes": ["Charges from +3 to −1 were calculated, in a supercell of 72 atoms whose images lie 10.6 Å apart. There, at one mean-value k-point, away from Γ, VASP relaxed 15 defect structures with PBEsol, and then, with r²SCAN, the best at each charge that the defect held. A relaxation stops, often at its first step in the second functional, once it is predicted to gain under 4 meV more in the first or 8 meV in the second, and that gain is counted. One that runs out of steps may have up to 50 meV left. The size correction (after Kumagai and Oba) uses a static permittivity of 10.8 to 18.6 by axis.", "This Li has no valence electron left to give once the defect's charge is −1, so at +1 the further holes are on the host's atoms. Only the nearest neighbours are listed, so longer bonds may be left out.", "The remaining notes are on the crystal's structure and ground state.", "The gap of an oxide of Zn, Cd, In or tetravalent Sn in r²SCAN is often half the real one."], "caution": "Some of these results are doubtful; see the notes after them.", "values": {"host_band_gap_eV": 3.03, "stable_charges": [1, 0, -1], "further_charges_may_be_stable": true, "transition_levels": [{"charges": "+1/0", "above_valence_band_eV": 0.09, "below_conduction_band_eV": 2.94}, {"charges": "0/-1", "above_valence_band_eV": 0.69, "below_conduction_band_eV": 2.34}]}, "structure": {"cell": {"a": 11.621, "b": 4.124, "c": 6.694, "beta": 123.84}, "sites": [["Sr", "4i", 0.3756, 0, 0.7252], ["In", "4i", 0.1117, 0, 0.8079], ["O", "2a", 0, 0, 0], ["O", "4i", 0.122, 0, 0.4998], ["O", "4i", 0.3497, 0, 0.0836]], "relaxed_in": "r²SCAN", "starting_structure": "a calculated one from the Alexandria database"}, "ground_state": {"method": "r²SCAN", "program": "our DFT code", "energy_above_hull_meV_per_atom": 87, "magnetic_order": "none"}, "notes_on_the_results": {"notes": ["VASP then ran HSE06 on three of the defect's structures and on the perfect cell, with the atoms held. Those are the states that were stable in r²SCAN or might become so, and the hybrid hasn't tested any other charge. The valence-band top is the perfect cell's highest level, moved by r²SCAN's step from its k-point to the true top, and the gap of 3.0 eV is HSE06's by our DFT code.", "As the Fermi level rises through the gap, the defect's charge goes from +1 to 0, then −1. (+1/0) lies 0.09 eV above the valence-band top and 2.94 eV below the conduction-band bottom. (0/−1) lies 0.69 eV above the valence-band top and 2.34 eV below the conduction-band bottom.", "Counting from the valence-band top, the study from r²SCAN's energies, in the same gap, has (0/−1) at 1.04 eV. That study's energy at a charge of 0 isn't plain r²SCAN's, whose self-interaction tends to spread a carrier. The trapped hole's energy is taken from its orbital, as calculated in the same structure without that carrier.", "At a charge of −1, it has 4 O at 2.11 to 2.38 Å, where Sr had 7 O at 2.45 to 2.70 Å (of which 3 O are now 3.23 to 3.49 Å away), and lies 0.8 Å off the site. At a charge of 0, with one unpaired electron and 70% of the atoms' spin on one O, it has 4 O at 2.03 to 2.58 Å, where Sr had 7 O at 2.45 to 2.70 Å (of which 3 O are now 3.13 to 3.43 Å away), and lies 0.8 Å off the site. At a charge of +1, it has 7 O at 2.40 to 2.80 Å, where Sr had 7 O at 2.45 to 2.70 Å.", "At a charge of +1, HSE06 leaves a force of 1.2 eV/Å, net of any in the perfect cell, on an atom, so that state might gain up to some tenths of an eV by relaxing. With self-interaction taken out, the study in r²SCAN traps a hole 1.04 eV from the valence-band top, at a charge of 0. Methods can differ by half an eV or more on such a carrier, even on one structure.", "No starting structure put a second hole into the first one's distortion, so a state with two may lie lower than any here, which would deepen its level or add one.", "The level (+1/0) lies so near the valence-band top that the charge +1 may not be stable. In the study in r²SCAN, the last hole at a charge of +1 is bound hardly more deeply, if at all, than one that traps itself in the perfect crystal, which gains 0.55 eV with its self-interaction avoided. So it may belong or pass to the host, and that charge may not be stable. HSE06 often makes so wide a gap too narrow, by a few tenths of an eV or, in the widest, by over 2 eV, so levels may lie further from one edge or both than is given, and one just inside the true gap may be missed.", "The remaining notes are on the crystal's structure and ground state.", "Another structure of this formula, a measured one (COD 2002271) in space group Ima2, lies 41 meV per atom below the crystal."]}, "run_times": {"this_property": ["Our DFT code, r²SCAN single point (9 atoms, 72 k-points): 4 s on 4 vCPUs (AMD EPYC).", "Our DFT code, HSE06 single point with band energies (9 atoms, 72 k-points, bands at 3 k-points): 80 s on 16 vCPUs (Intel Xeon).", "Our DFT code, r²SCAN single point with band energies (9 atoms, 135 k-points, bands at 4 k-points): 4 s on 4 vCPUs (AMD EPYC).", "Our DFT code, r²SCAN DFPT Γ-point phonons, permittivity and Born charges with their ground state (9 atoms, 120 k-points, further k-points of its own for the field's response): 32 s on 16 vCPUs (AMD EPYC).", "pydefect, finite-size charge corrections, 30 runs: 2 to 3 s each on 4 vCPUs (AMD EPYC), summing to 66 s.", "Its runs, timed or not, include those on the perfect crystal, and the semilocal search for the defect's structures."]}}